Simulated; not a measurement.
{"formula": "Ag2BiSbSe4", "space_group": "I-4m2", "property": "Mössbauer parameters", "of": {"nucleus": "121Sb"}, "method": {"name": "r²SCAN", "program": "dft", "known_error": "These runs use's own PAW data, which differ from the ground state's."}, "notes": ["The parameters are for atoms at rest. Velocities are for the γ ray of 37.13 keV. The coupling is eQVzz, for the ground level's tabulated quadrupole moment Q of −543 mb (Stone, IAEA, INDC(NDS)-0833, 2021).", "Spin–orbit coupling is left out, which can move the gradients at and beside Bi and Sb. In our tests it moved some heavy elements' by next to nothing, and Bi's in Bi₂Se₃ by over half.", "The remaining notes are on the crystal's structure and ground state.", "r²SCAN puts Cu's and Ag's filled d levels too high, so such a compound's gap is typically 0.6 to 1.1 eV too narrow, and can close."], "values": {"sites": {"Sb": {"isomer_shift_mm_per_s": -6.24, "quadrupole_coupling_mm_per_s": -1.54, "Vzz_1e21_V_per_m2": 3.52, "asymmetry": 0, "Vzz_axis": "along c (towards a neighbouring Se)"}}}, "structure": {"cell": {"a": 5.76, "c": 11.784}, "sites": [["Ag", "2a", 0, 0, 0], ["Ag", "2c", 0, 0.5, 0.25], ["Bi", "2b", 0, 0, 0.5], ["Sb", "2d", 0, 0.5, 0.75], ["Se", "4e", 0, 0, 0.2494], ["Se", "4f", 0, 0.5, 0.5065]], "relaxed_in": "r²SCAN", "starting_structure": "a calculated one from the Materials Project"}, "ground_state": {"method": "r²SCAN", "program": "dft", "energy_above_hull_meV_per_atom": 49, "magnetic_order": "none"}, "notes_on_the_results": {"notes": ["By Löwdin's projections in the DFT code, Sb's valence shell holds 1.89 s and 2.51 p electrons, of which the p orbital along the axis of Vzz holds 0.82 electrons, and the two across it 0.84 each on average. These counts move charge from anions to cations, so they compare only between sites with like neighbours, and to about 0.03 electron. In our tests an imbalance of under 0.2 electron followed the gradient poorly. In a few test crystals an s electron was worth about −19 mm/s of shift, and a p electron +1.", "The isomer shift is against InSb, from the density at the nucleus by a straight line that is fitted to the measured shifts of 16 sites. How well it ranks similar crystals hasn't been tested."]}, "run_times": {"this_property": ["r²SCAN single point with electric field gradients (8 atoms, 2,025 k-points): 58 s on 4 vCPUs (Intel Xeon).", "r²SCAN single point with electric field gradients on a coarser k-mesh as a check (8 atoms, 972 k-points): 72 s on 4 vCPUs (Intel Xeon).", "r²SCAN single point (8 atoms, 200 k-points): 16 s on 4 vCPUs (AMD EPYC).", "Together these used 9.7 vCPU-minutes."]}}